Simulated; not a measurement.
{"formula": "Zr2Nb2Au", "space_group": "I4/mmm", "property": "electric field gradients and quadrupole couplings", "method": {"name": "r²SCAN", "program": "dft", "known_error": "These runs use's own PAW data, which differ from the ground state's."}, "notes": ["The gradients are for atoms at rest. Vzz is the tensor's principal value of largest size. A coupling is the size of eQVzz/h, for the isotope's tabulated quadrupole moment Q (Stone, IAEA, INDC(NDS)-0833, 2021).", "Spin–orbit coupling is left out, which can move the gradients at and beside Au. In our tests it moved some heavy elements' by next to nothing, and Bi's in Bi₂Se₃ by over half."], "caution": "Some of these results are doubtful; see the notes after them.", "structure": {"cell": {"a": 3.408, "c": 16.866}, "sites": [["Zr", "4e", 0, 0, 0.3975], ["Nb", "4e", 0, 0, 0.2056], ["Au", "2a", 0, 0, 0]], "relaxed_in": "r²SCAN", "starting_structure": "a guess, made by putting other elements into another crystal's structure, and relaxing or resizing it with learned potentials"}, "values": {"sites": {"Zr": {"Vzz_1e21_V_per_m2": 1.26, "asymmetry": 0.0, "isotope": "91Zr", "quadrupole_coupling_size_MHz": 5.37, "highest_NQR_line_MHz": 1.61}, "Nb": {"Vzz_1e21_V_per_m2": 6.14, "asymmetry": 0.0, "isotope": "93Nb", "quadrupole_coupling_size_MHz": 47.5, "highest_NQR_line_MHz": 7.92}, "Au": {"Vzz_1e21_V_per_m2": -21.5, "asymmetry": 0.0, "Vzz_axis": "along c", "isotope": "197Au", "quadrupole_coupling_size_MHz": 284, "highest_NQR_line_MHz": 142}}}, "ground_state": {"method": "r²SCAN", "program": "dft", "energy_above_hull_meV_per_atom": 2, "magnetic_order": "none"}, "notes_on_the_results": {"notes": ["By Löwdin's projections in the DFT code, Au's d orbitals hold 9.53 electrons, and dxy + dx²−y² − (dxz + dyz)/2 − dz² is +0.03, with z along the axis of Vzz. These counts move charge from anions to cations, so they compare only between sites with like neighbours, and to about 0.03 electron. A positive imbalance makes Vzz more positive, but uneven p orbitals, which aren't counted, often outweigh it.", "The gradient at Au is less sure than the known error says. Those of linear gold(I) were 11 to 38% too small, and those of square-planar gold(III) up to 1.9 mm/s off, most of all where the measured one is near zero.", "At Zr and Nb, a coarser mesh of k-points may change the gradient by up to a quarter, or by 0.04 × 10²¹ V/m² where it is small."]}, "run_times": {"this_property": ["r²SCAN single point with electric field gradients (5 atoms, 4,608 k-points): 56 s on 4 vCPUs (Intel Xeon).", "r²SCAN single point with electric field gradients on a coarser k-mesh as a check (5 atoms, 2,048 k-points): 23 s on 4 vCPUs (Intel Xeon).", "r²SCAN single point (5 atoms, 1,125 k-points): 12 s on 4 vCPUs (AMD EPYC).", "Together these used 6.1 vCPU-minutes."]}}